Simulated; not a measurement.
{"formula": "TiNbSi", "space_group": "Pnma", "property": "plasma frequency and Fermi velocity", "method": {"name": "r²SCAN", "program": "The DFT code and BoltzTraP2 26.3.1", "known_error": "In our tests on 28 metals, its plasma frequencies missed the measured ones by 13% in the median and were mostly too high, most of all in the magnets Fe and FeSn, at 1.7 and 2.6 times the measured."}, "notes": ["BoltzTraP2 interpolated the bands from 475 irreducible k-points. The sums over the Fermi surface are at 300 K, without spin–orbit coupling. The plasma frequency is Drude's, unscreened. All electrons are taken to have one mean free path λ, which isn't calculated. Correlations that make electrons heavier are left out."], "values": {"plasma_frequency_eV": 3.03, "rms_fermi_velocity_1e5_m_per_s": 2.97, "resistivity_times_mean_free_path_1e-16_ohm_m2": 17.3, "lowest_plasma_frequency_eV": 2.48, "highest_plasma_frequency_eV": 3.66, "resistivity_times_mean_free_path_along_best_axis_1e-16_ohm_m2": 12.1, "resistivity_times_mean_free_path_along_worst_axis_1e-16_ohm_m2": 25.4}, "structure": {"cell": {"a": 6.74, "b": 3.476, "c": 8.347}, "sites": [["Ti", "4c", 0.0495, 0.25, 0.1694], ["Nb", "4c", 0.1346, 0.25, 0.5636], ["Si", "4c", 0.2413, 0.25, 0.8617]], "relaxed_in": "r²SCAN", "starting_structure": "a calculated one from the Alexandria database"}, "ground_state": {"method": "r²SCAN", "program": "dft", "energy_above_hull_meV_per_atom": 78, "magnetic_order": "none"}, "notes_on_the_results": {"notes": ["The plasma frequency is 3.66 eV along b, 2.84 along a and 2.48 along c, with a root mean square of 3.03. On their own k-mesh, these sums have 0.65 states per eV and atom at the Fermi level.", "The resistivity times λ is 12.1 × 10⁻¹⁶ Ω m² along b, 19.3 along a and 25.4 along c, with a harmonic mean of 17.3.", "The remaining notes are on the crystal's structure and ground state.", "The crystal lies 78 meV per atom above another structure of this formula, one from OQMD in space group P-62m."]}, "run_times": {"this_property": ["r²SCAN single point with band energies, 5 runs (12 atoms, 240 k-points): from 8 s (bands at 75 k-points) to 16 s (bands at 196 k-points) on 16 vCPUs (AMD EPYC), summing to 69 s.", "BoltzTraP2, band interpolation and Boltzmann transport, 3 runs (12 atoms): from 3 s (8 bands, 75 irreducible k-points) to 5 s (10 bands, 475 irreducible k-points) on 4 vCPUs (AMD EPYC), summing to 12 s.", "Together these used 19 vCPU-minutes."]}}